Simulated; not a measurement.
{"formula": "CaTiO3", "space_group": "I4/mcm", "property": "infrared spectrum", "method": {"name": "r²SCAN, from the harmonic vibrations at Γ and the Born charges", "program": "dft", "known_error": "In our tests of r²SCAN on 200 measured infrared and Raman lines of 41 crystals, half of the frequencies were within 1.6% and nine in ten within 7%, soft ones worst, but no intensity was compared with a measurement."}, "notes": ["The lines are at their harmonic, transverse frequencies, and a negative one is imaginary. Stability away from Γ wasn't calculated. Only some are described one by one, mostly the strongest. Intensities are areas, averaged over directions and for a mole of the formula as it's written. A relative one has the largest as 100, and is null where symmetry forbids the line. Brackets give the direction of the field that is absorbed. Only the main shares of the kinetic energy are given. A line with no motion named may still stretch bonds.", "The remaining notes are on the crystal's structure and ground state.", "The gap in r²SCAN is typically 20 to 30% too narrow, by our tests."], "caution": "Some of these results are doubtful; see the notes after them.", "values": {"infrared_active_lines": 8, "strongest_line_cm-1": null, "as_calculated_for_the_unstable_structure": {"strongest_line_cm-1": null, "its_intensity_km_per_mol": null, "total_intensity_km_per_mol": 10238, "highest_polar_longitudinal_frequency_cm-1": 814, "lines": [{"frequency_cm-1": -106, "symmetry": "Eg", "relative_intensity": null, "raman_active": true, "kinetic_energy": "O 90%"}, {"frequency_cm-1": -41, "symmetry": "Eu (⊥ c)", "relative_intensity": 100, "raman_active": false, "kinetic_energy": "O 63%, Ti 24%", "motion": "stretches Ti–O"}, {"frequency_cm-1": 132, "symmetry": "A2u (∥ c)", "relative_intensity": 55, "raman_active": false, "kinetic_energy": "O 52%, Ti 48%", "motion": "stretches Ti–O"}, {"frequency_cm-1": 180, "symmetry": "Eu (⊥ c)", "relative_intensity": 6, "raman_active": false, "kinetic_energy": "Ca 53%, Ti 43%"}, {"frequency_cm-1": 230, "symmetry": "A2u (∥ c)", "relative_intensity": 3, "raman_active": false, "kinetic_energy": "Ca 70%, Ti 17%"}, {"frequency_cm-1": 438, "symmetry": "Eu (⊥ c)", "relative_intensity": 4, "raman_active": false, "kinetic_energy": "Ti 96%", "motion": "stretches Ti–O"}, {"frequency_cm-1": 533, "symmetry": "Eu (⊥ c)", "relative_intensity": 20, "raman_active": false, "kinetic_energy": "O 100%", "motion": "stretches Ti–O"}, {"frequency_cm-1": 566, "symmetry": "A2u (∥ c)", "relative_intensity": 12, "raman_active": false, "kinetic_energy": "O 100%", "motion": "stretches Ti–O"}, {"frequency_cm-1": 843, "symmetry": "A2g", "relative_intensity": null, "raman_active": false, "kinetic_energy": "O 100%", "motion": "stretches Ti–O"}], "all_absorbing_lines_cm-1": [-41, 132, 180, 230, 264, 438, 533, 566], "their_relative_intensities": [100, 55, 6, 3, 2, 4, 20, 12]}}, "structure": {"cell": {"a": 5.362, "c": 7.778}, "sites": [["Ca", "4b", 0, 0.5, 0.25], ["Ti", "4c", 0, 0, 0], ["O", "4a", 0, 0, 0.25], ["O", "8h", 0.1914, 0.6914, 0]], "relaxed_in": "r²SCAN", "starting_structure": "a calculated one from the Materials Project"}, "ground_state": {"method": "r²SCAN", "program": "dft", "energy_above_hull_meV_per_atom": 18, "magnetic_order": "none"}, "notes_on_the_results": {"notes": ["By symmetry, the optical modes are A1g + B1g + 2B2g + 3Eg, seen in Raman spectra alone; 3A2u + 5Eu, seen in infrared spectra alone; and A1u + 2A2g + B1u, seen in neither.", "The mode at 41i cm⁻¹ would give the strongest line if its frequency were real. No line or strength counts as a value, since the structure is unstable.", "The Born charges, as means over directions and each element's atoms, are 2.46 for Ca, 6.91 for Ti and −3.12 for O.", "An imaginary frequency means that in r²SCAN the crystal would distort along that vibration. Moving the atoms along the vibration at 106i cm⁻¹ would lower the space group to C2/c or C2/m, or further, depending on how its components are combined.", "The remaining notes are on the crystal's structure and ground state.", "The crystal lies 18 meV per atom above another structure of this formula, a measured one (COD 1567488) in space group Pnma."]}, "run_times": {"this_property": ["r²SCAN DFPT Γ-point phonons, permittivity and Born charges with their ground state (10 atoms, 5×5×5 k-mesh, 6×6×6 k-mesh for the field's response in a reduced basis): 1.8 min on 16 vCPUs (Intel Xeon)."]}}